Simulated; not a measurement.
{"formula": "Ba(SCN)Cl·H2O", "space_group": "Pnma", "property": "band gap", "method": {"name": "HSE06, without phonons or spin–orbit coupling, but for the values that name the coupling", "program": "dft"}, "notes": ["HSE06's band edges were sought on its k-mesh, at points where the ground state's bands lie at or near their edges, and where its own levels pointed to a narrower gap. So a place that symmetry doesn't fix is usually taken from those bands, and is only rough.", "Coordinates of k are in the reciprocal axes of the conventional cell."], "values": {"band_gap_eV": 6.13, "gap_type": "indirect", "valence_top_at": "zone-boundary point k = (0.5, 0.5, 0)", "conduction_bottom_at": "near k = (0, 0.2, 0)", "least_direct_gap_eV": 6.21, "least_direct_gap_at": "near k = (0, 0.19, 0.02)", "band_gap_with_spin_orbit_eV": 6.13}, "structure": {"cell": {"a": 5.849, "b": 4.732, "c": 19.899}, "sites": [["Ba", "4c", 0.2392, 0.25, 0.0834], ["C", "4c", 0.1847, 0.25, 0.8528], ["O", "4c", 0.1654, 0.25, 0.2174], ["N", "4c", -0.0083, 0.25, 0.869], ["H", "8d", 0.1122, 0.0882, 0.2431], ["S", "4c", 0.4529, 0.25, 0.8298], ["Cl", "4c", 0.2389, 0.25, 0.4774]], "relaxed_in": "r²SCAN+rVV10", "starting_structure": "a calculated one from the Materials Project"}, "ground_state": {"method": "r²SCAN+rVV10", "program": "dft", "energy_above_hull_meV_per_atom": 105, "band_gap_eV": 5.29, "magnetic_order": "none"}, "notes_on_the_results": {"notes": ["Spin–orbit coupling doesn't change the gap in r²SCAN on this structure, and so is taken not to change HSE06's."], "on_the_method": {"known_error": "In our tests on 19 crystals other than halides to which it gave over 6 eV, HSE06 missed the measured gap, mostly an edge of absorption, by 0.65 eV on average, and was usually too narrow."}}, "run_times": {"this_property": ["HSE06 single point with band energies (32 atoms, 12 k-points, bands at 9 k-points): 54 s on 16 vCPUs (AMD EPYC).", "r²SCAN single point (32 atoms, 16 k-points): 27 s on 4 vCPUs (AMD EPYC).", "r²SCAN single point (32 atoms, 64 k-points): 15 s on 16 vCPUs (AMD EPYC).", "r²SCAN single point with band energies, 3 runs (32 atoms, 16 k-points): from 11 s (bands at 33 k-points) to 17 s (bands at 43 k-points) on 16 vCPUs (AMD EPYC), summing to 40 s.", "r²SCAN single point with band energies (32 atoms, 16 k-points, bands at 4 k-points): 18 s on 4 vCPUs (AMD EPYC).", "r²SCAN+SOC single point with band energies (32 atoms, 16 k-points, with a search for the band edges over many further k-points): 25 s on 16 vCPUs (AMD EPYC).", "Together these used 39 vCPU-minutes.", "Of these, the runs added for a study of the band edges with spin–orbit coupling (methods run: r²SCAN, r²SCAN+SOC) used 24 vCPU-minutes.", "A calculation may also rest on runs that weren't added for it."]}}